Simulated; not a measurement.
{"formula": "SrCu3Si", "space_group": "Imma", "property": "relaxed structure and formation energy", "method": {"name": "r²SCAN", "program": "dft", "known_error": "On alloys and other crystals with few anions or none in our tests, it missed measured formation enthalpies by 0.05 eV per atom and volumes by 1.5% on average. Its competing phases and elements may have used any of our builds. Put on one zero, their energies agreed within 0.13 meV per atom in nine of ten, but about one magnetic run in fifty ended in another state."}, "notes": ["The hull is built from a list of measured and predicted phases of these elements, in the same method. Most of those were relaxed by a learned potential and then loosely by DFT, which in a few left the potential's cell as it was.", "In our tests the cohesive energies of 22 transition metals missed by 0.4 eV per atom on average, and a compound carries its elements' errors in proportion.", "The states at the Fermi level are averaged over about 0.1 eV.", "A label such as Cu1 counts that element's sites, in the structure's order.", "The formation energy is relative to fcc Sr (ferromagnetic in r²SCAN, unlike the real metal; the moments lower that metal by about 8 meV per Sr atom), fcc Cu and diamond Si.", "Our list of phases has no other structure of this formula, so none was compared."], "values": {"formation_energy_eV_per_atom": -0.195, "energy_above_hull_meV_per_atom": 63, "cohesive_energy_eV_per_atom": 3.82, "band_gap_eV": 0.0, "states_at_fermi_level_per_eV_per_atom": 0.32, "unenhanced_sommerfeld_coefficient_mJ_per_K2_per_mol_of_atoms": 0.75, "density_g_per_cm3": 5.65, "volume_Å3_per_atom": 18.01, "magnetic_order": "none", "dimensions_of_bonding": 3, "is_polar": false, "nearest_neighbours_Å": {"Cu–Si": 2.34, "Sr–Cu": 3.07}, "neighbours": {"Sr": "11 Cu at 3.07 to 3.38 Å, 4 Si at 3.56 Å and 2 Sr at 3.77 Å [2 more Si at 3.87 Å]", "Cu1": "2 Si at 2.40 Å, 4 Cu at 2.45 Å and 3 Sr (2 at 3.07 and 1 at 3.38 Å) [2 more Cu at 3.35 Å]", "Cu2": "2 Si at 2.34 Å, 4 Cu (2 at 2.45 and 2 at 2.72 Å) and 4 Sr (2 at 3.27 and 2 at 3.29 Å)", "Si": "6 Cu (4 at 2.34 and 2 at 2.40 Å)"}, "lowest_mixture_of_other_formulas": [{"formula": "Sr2Cu3Si2", "space_group": "R-3m", "share_of_atoms": 0.7, "formation_energy_eV_per_atom": -0.369, "structure_is_from": "our own calculations"}, {"formula": "Cu", "share_of_atoms": 0.3}], "energy_above_that_mixture_meV_per_atom": 63}, "structure": {"cell": {"a": 5.437, "b": 8.929, "c": 7.421}, "sites": [["Sr", "4e", 0, 0.25, 0.4258], ["Cu", "4e", 0, 0.25, 0.8816], ["Cu", "8g", 0.25, 0.5494, 0.25], ["Si", "4a", 0, 0, 0]], "relaxed_in": "r²SCAN", "before_relaxation": {"source": "a calculated one from the Alexandria database", "space_group": "Imma", "cell": {"a": 5.484, "b": 9.016, "c": 7.49}, "sites": [["Sr", "4e", 0, 0.25, 0.4266], ["Cu", "4e", 0, 0.25, 0.8856], ["Cu", "8g", 0.25, 0.5479, 0.25], ["Si", "4a", 0, 0, 0]]}}, "notes_on_the_results": {"notes": ["DFT reaches this structure both by itself and after a learned potential has taken the relaxation's first steps. No distortion of lower symmetry was looked for, except any that an order of spins or orbitals brings, so the crystal may be unstable against one.", "The relaxed crystal is itself among the listed phases, one from Alexandria.", "No lower state came from starting with parallel spins."]}, "run_times": {"relaxation_and_ground_state": ["The learned potential PET-MAD, first guess at the structure, which DFT may not use (10 atoms): 12 s on 4 vCPUs (Intel Xeon).", "r²SCAN single point, 6 runs (10 atoms): from 15 s (45 k-points, spin-polarised) to 45 s (576 k-points) on 4 vCPUs (Intel Xeon), summing to 2.4 min.", "r²SCAN relaxation, 3 runs (10 atoms): from 11 s (256 k-points, 7 steps) to 37 s (576 k-points, 6 steps) on 16 vCPUs, summing to 71 s.", "r²SCAN relaxation (10 atoms, 75 k-points, 6 steps): 20 s on 4 vCPUs (Intel Xeon).", "r²SCAN single point with band energies (10 atoms, 288 k-points, bands at 195 k-points): 17 s on 16 vCPUs (Intel Xeon).", "Together these used 35 vCPU-minutes."]}}